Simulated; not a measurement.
{"formula": "C28H46Li2N4", "space_group": "P-1", "property": "effective masses", "method": {"name": "r²SCAN+rVV10 without spin–orbit coupling or phonons, as the bare bands' conductivity masses, averaged over each edge's carriers at 300 K", "program": "The DFT code and BoltzTraP2 26.3.1"}, "notes": ["A carrier's mass is the harmonic mean over directions.", "The distance to the next band is the least at one k-point, among the states within 0.1 eV of the edge.", "A density-of-states mass gives the effective density of states at 300 K, and can lie under the conductivity mass where a band isn't parabolic.", "Values are capped at 50 mₑ. A heavier mass is only rough, and the interpolation's noise can make it far too light.", "Coordinates of k are in the reciprocal axes of the conventional cell."], "caution": "Some of these results are doubtful; see the notes after them.", "structure": {"cell": {"a": 8.477, "b": 8.877, "c": 9.935, "alpha": 101.95, "beta": 98.23, "gamma": 109.93}, "sites": [["Li", "2i", 0.1712, 0.436, 0.3305], ["C", "2i", 0.0008, 0.1032, 0.3564], ["C", "2i", 0.0455, 0.4656, 0.6792], ["C", "2i", 0.074, 0.5243, 0.558], ["C", "2i", 0.1123, 0.6669, 0.3258], ["C", "2i", 0.1451, 0.3743, 0.0122], ["C", "2i", 0.1966, 0.1769, 0.1243], ["C", "2i", 0.2373, 0.6272, 0.5443], ["C", "2i", 0.2528, 0.7122, 0.4356], ["C", "2i", 0.2546, 0.1446, 0.2632], ["C", "2i", 0.2814, 0.2348, 0.5134], ["C", "2i", 0.353, 0.8677, 0.9138], ["C", "2i", 0.4072, 0.875, 0.0551], ["C", "2i", 0.4224, 0.4475, 0.1622], ["C", "2i", 0.446, 0.9931, 0.8588], ["N", "2i", 0.1805, 0.213, 0.3735], ["N", "2i", 0.2367, 0.355, 0.1393], ["H", "2i", -0.0091, 0.9774, 0.361], ["H", "2i", 0.0064, 0.3089, -0.0017], ["H", "2i", 0.0524, 0.8448, 0.5603], ["H", "2i", 0.0769, 0.9074, 0.7453], ["H", "2i", 0.0566, 0.1135, 0.0869], ["H", "2i", 0.1202, 0.7284, 0.2419], ["H", "2i", 0.1562, 0.4995, 0.7657], ["H", "2i", 0.1712, 0.5058, 0.0229], ["H", "2i", 0.183, 0.3238, 0.9166], ["H", "2i", 0.22, 0.0097, 0.2476], ["H", "2i", 0.225, 0.287, 0.5941], ["H", "2i", 0.255, 0.1253, 0.0436], ["H", "2i", 0.2387, 0.7646, 0.8465], ["H", "2i", 0.2839, 0.1156, 0.5275], ["H", "2i", 0.3477, 0.6622, 0.6311], ["H", "2i", 0.3742, 0.8107, 0.4406], ["H", "2i", 0.3345, 0.7784, 0.0991], ["H", "2i", 0.3949, 0.2025, 0.2986], ["H", "2i", 0.4138, 0.3208, 0.5266], ["H", "2i", 0.4043, 0.9865, 0.7485], ["H", "2i", 0.4471, 0.5784, 0.1698], ["H", "2i", 0.4744, 0.3979, 0.0757], ["H", "2i", 0.4916, 0.4417, 0.2611]], "relaxed_in": "r²SCAN+rVV10", "starting_structure": "a measured one from the Crystallography Open Database"}, "values": {"electron_mass_mₑ": 35, "electron_masses_by_direction_mₑ": {"at 4° from [110]": 16, "at 5° from [1−10]": "over 50", "at 6° from the normal to the ab plane": "over 50"}, "electron_density_of_states_mass_mₑ": 19, "effective_density_of_conduction_states_at_300_K_per_cm3": 2e+21, "conduction_bottom_at": "zone-boundary point k = (0, 0, 0.5)", "distance_to_the_next_conduction_band_eV": 0.0, "hole_mass_mₑ": 30, "hole_masses_by_direction_mₑ": {"at 7° from [110]": 25, "at 9° from the normal to the ab plane": 28, "at 7° from [1−10]": 42}, "hole_density_of_states_mass_mₑ": 12, "effective_density_of_valence_states_at_300_K_per_cm3": 1e+21, "valence_top_at": "near k = (−0.47, 0.07, 0.21)", "distance_to_the_next_valence_band_eV": 2.69}, "ground_state": {"method": "r²SCAN+rVV10", "program": "dft", "energy_above_hull_meV_per_atom": 146, "magnetic_order": "none"}, "notes_on_the_results": {"notes": ["Electrons, whose edge lies at the zone-boundary point k = (0, 0, 0.5): 16.4 mₑ at 4° from [110], 70 at 5° from [1−10] and 86 at 6° from the normal to the ab plane, with a harmonic mean of 34.5. Their density-of-states mass, with all bands and valleys, is 18.8 mₑ. At the edge's own wavevector, the next band lies 0.05 eV higher. Among the states within 0.1 eV of the edge, that vertical distance falls to zero.", "HSE06 puts the conduction bottom at zone-boundary point k = (0.5, −0.5, 0), so the electrons' masses may differ from these.", "HSE06 puts the valence top at zone-boundary point k = (0.5, 0, 0), so the holes' masses may differ from these.", "The gap of these bands, 0.66 eV, is well under HSE06's with spin–orbit coupling, 1.20, so their edges may be other states than the real ones, or have other shapes.", "The interpolation failed our checks on a uniform k-mesh of 96 points, so these masses are from one of 245, with any finer points near the band edges.", "The remaining notes are on the crystal's structure and ground state.", "Its volume ends 6% smaller than in the measured structure from which it began. The calculation leaves out thermal and zero-point expansion.", "In our tests on crystals of molecules, so narrow a gap in r²SCAN+rVV10 was typically 25 to 40% narrower than HSE06's, which may itself be too narrow."], "on_the_method": {"known_error": "We have no test on crystals of molecules or on bands as narrow as its electrons' and holes', whose masses depend strongly on the functional, and whose real carriers often hop as small polarons."}}, "run_times": {"this_property": ["r²SCAN+rVV10 single point with band energies, 10 runs (80 atoms, 48 k-points): from 11 s (bands at 1 k-point) to 3.3 min (bands at 736 k-points) on 16 vCPUs, summing to 12 min.", "BoltzTraP2, band interpolation and Boltzmann transport, 2 runs (80 atoms, 3 bands): 2 s (57 irreducible k-points) and 4 s (819 irreducible k-points) on 4 vCPUs (AMD EPYC).", "Together these used 3.3 vCPU-hours."]}}